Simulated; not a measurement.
{"material": "Pt₃Sn(111) on GaPO₄(01−12) (berlinite structure)", "family": "metal films on oxides and halides", "design": {"metal": "Pt3Sn(111)", "substrate": "GaPO4(01-12)"}, "interface": "Pt₃Sn(111) on GaPO₄(01−12) (berlinite structure)", "metal_structure": "L1₂", "model": "A clean film on a clean face, at 0 K. It is strained to a common cell with at least six of its atoms to a layer, and never to a smaller one or a multiple of that, even where the two lattices match, so it usually meets the face at many different sites. The work of adhesion is the work to part them, or twice the metal's surface energy if that is less. The contact angle follows from it by the Young–Dupré equation.", "method": "r²SCAN+rVV10 with PAW at 450 eV, in the DFT code. The learned potential PET-MAD searched for the face's reconstruction and the film's placing, and DFT relaxed the lowest that it found, with the ceramic's lower half held and the film's outer layers rigid. There is no dipole correction. Each material's crystal and surface energy, and an insulator's band edges, were calculated once beforehand, and aren't among this design's timed runs.", "check_against_measurements": {"summary": "The work of adhesion was compared with published wetting, mostly read at second hand (Harding 1970, Ogino 1973, Li 1992, Gladkikh 2015, and others). Nearly all is of liquid drops, whose works were divided by 0.78, the median ratio of the liquids' measured tensions to the calculated surface energies. On 46 pairs, changes were 0.73 J/m² off, against 0.84 for predicting none, but changes of substrate alone were no better than predicting none, and Fe, Co and Ni on silica came out about 1 J/m² too low. So the least change is supported only for a change of metal. A single contact angle, fitted to all pairs, does better, at 0.60. Pairs that reacted in the laboratory were left out, though some are allowed here, such as Ti on MgO. The angle was not scored, and the height and the barrier are unchecked. Three pairs that were found later, on Y₂O₃ and BaTiO₃, were missed by 0.4 to 0.6 J/m², and leave those figures nearly as they are. Only 16 of the listed crystals were compared, so the rest are unchecked, as are films of Sb, Bi and compounds.", "properties": {"work of adhesion": {"bar": "missed, with an error in a change of 0.73 J/m² where at most 0.45 was allowed, and 73% of signs right where 80% were needed", "least_change_taken_as_resolved": "0.8 J/m²"}}, "failed": {"a work of adhesion's change between two substrates": "an error in a change of 0.68 J/m², against a bar of 0.45 and 0.60 for predicting no change"}}, "warnings": ["The film is perfectly ordered, and none of its elements is let gather at a face. Its contact angle is only formal."], "work_of_adhesion_J_per_m2": 0.82, "work_to_part_J_per_m2": 0.82, "work_to_part_before_sides_relax_J_per_m2": 1.62, "work_to_part_by_PET_MAD_J_per_m2": 0.46, "given_back_as_sides_relax_J_per_m2": {"film": 0.07, "ceramic": 0.73}, "contact_angle_degrees": 121, "metal_surface_energy_J_per_m2": 1.71, "ceramic_surface_energy_mean_of_both_faces_J_per_m2": 1.03, "first_layer_above_highest_ceramic_atom_angstrom": 2.19, "first_layer_to_nearest_ceramic_atom": {"Pt–O": {"least_angstrom": 2.12, "mean_angstrom": 3.25, "film_atoms": 15, "film_atoms_near_the_least": 2, "near_means_within_angstrom": 0.35}, "Pt–Ga": {"least_angstrom": 2.45, "mean_angstrom": 3.78, "film_atoms": 15, "film_atoms_near_the_least": 2, "near_means_within_angstrom": 0.35}, "Pt–P": {"least_angstrom": 3.4, "mean_angstrom": 4.08, "film_atoms": 15, "film_atoms_near_the_least": 2, "near_means_within_angstrom": 0.35}, "Sn–O": {"least_angstrom": 2.06, "mean_angstrom": 2.77, "film_atoms": 5, "film_atoms_near_the_least": 2, "near_means_within_angstrom": 0.35}, "Sn–Ga": {"least_angstrom": 3.52, "mean_angstrom": 3.91, "film_atoms": 5, "film_atoms_near_the_least": 3, "near_means_within_angstrom": 0.35}, "Sn–P": {"least_angstrom": 3.28, "mean_angstrom": 3.67, "film_atoms": 5, "film_atoms_near_the_least": 2, "near_means_within_angstrom": 0.35}}, "in_the_top_angstrom_of_a_cell_of_the_bare_face": "5 O", "area_angstrom2": 134.3, "film_principal_strains": [-0.0134, -0.0225], "angle_as_laid_between_film_shortest_in_plane_bond_and_face_shortest_repeat_degrees": 29.8, "k_mesh": [3, 2, 1], "electron_barrier_with_HSE06_edges_eV": 2.92, "ceramic_HSE06_gap_on_its_mesh_eV": 6.73, "barrier_range_over_the_middle_atoms_eV": 0.69, "barrier_definition": "The bulk's HSE06 conduction edge, lined up on the electrostatic potential at the slab's middle atoms, less the slab's r²SCAN+rVV10 Fermi level. The range is the span of those atoms' line-ups. That span is between single sites of a thin, relaxed slab, and isn't the mean's error. In 173 test designs the innermost atoms alone moved the mean by at most about 0.25 eV.", "bulk_HSE06_and_r2SCAN_edges_seconds_on_16_CPUs": 39, "crystals": ["GaPO₄ is indexed in P3121, with a = 4.845 Å, c = 11.027 Å, as DFT relaxed it. It started from the Crystallography Open Database's entry 1518035, which PET-MAD relaxed first.", "Pt₃Sn is indexed in Pm-3m, with a = 4.010 Å, as DFT relaxed it. It started from the Crystallography Open Database's entry 1523555, which PET-MAD relaxed first."], "structure_relaxed_by_PET_MAD": {"cell_angstrom": [[-9.69, 0.0, 0.0], [-4.845, -13.857, 0.0], [0.0, 0.0, 29.301]], "elements": ["O", "O", "O", "O", "O", "O", "O", "O", "Ga", "Ga", "P", "P", "O", "O", "O", "O", "Ga", "Ga", "P", "P", "O", "O", "O", "O", "P", "P", "Ga", "Ga", "O", "O", "O", "O", "O", "O", "O", "O", "O", "O", "O", "O", "O", "O", "O", "O", "Ga", "Ga", "P", "P", "O", "O", "O", "O", "Ga", "Ga", "P", "P", "O", "O", "O", "O", "P", "P", "Ga", "Ga", "O", "O", "O", "O", "O", "O", "O", "O", "O", "O", "O", "O", "O", "O", "O", "O", "Ga", "Ga", "P", "P", "O", "O", "O", "O", "Ga", "Ga", "P", "P", "O", "O", "O", "O", "P", "P", "Ga", "Ga", "O", "O", "O", "O", "O", "O", "O", "O", "Pt", "Pt", "Pt", "Pt", "Pt", "Pt", "Pt", "Pt", "Pt", "Pt", "Pt", "Pt", "Pt", "Pt", "Pt", "Sn", "Sn", "Sn", "Sn", "Sn", "Pt", "Pt", "Pt", "Pt", "Pt", "Pt", "Pt", "Pt", "Pt", "Pt", "Pt", "Pt", "Pt", "Pt", "Pt", "Sn", "Sn", "Sn", "Sn", "Sn", "Pt", "Pt", "Pt", "Pt", "Pt", "Pt", "Pt", "Pt", "Pt", "Pt", "Pt", "Pt", "Pt", "Pt", "Pt", "Sn", "Sn", "Sn", "Sn", "Sn", "Pt", "Pt", "Pt", "Pt", "Pt", "Pt", "Pt", "Pt", "Pt", "Pt", "Pt", "Pt", "Pt", "Pt", "Pt", "Sn", "Sn", "Sn", "Sn", "Sn"], "positions_angstrom": [[-6.267, -1.222, 5.5], [-1.422, -1.222, 5.5], [-7.199, -8.478, 5.709], [-12.044, -8.478, 5.709], [-6.339, -6.122, 6.13], [-11.184, -6.122, 6.13], [-8.979, -12.791, 6.092], [-13.824, -12.791, 6.092], [-6.093, -9.765, 6.609], [-10.938, -9.765, 6.609], [-7.11, -2.23, 6.325], [-2.265, -2.23, 6.325], [-7.501, -3.582, 5.687], [-2.656, -3.582, 5.687], [-6.986, -11.351, 6.592], [-11.831, -11.351, 6.592], [-4.95, -0.488, 6.599], [-9.795, -0.488, 6.599], [-6.881, -7.408, 6.788], [-11.726, -7.408, 6.788], [-6.114, -2.76, 7.419], [-1.269, -2.76, 7.419], [-9.23, -10.346, 6.568], [-4.385, -10.346, 6.568], [-8.465, -11.621, 6.932], [-13.31, -11.621, 6.932], [-6.434, -4.553, 7.031], [-11.279, -4.553, 7.031], [-8.344, -1.556, 6.93], [-3.499, -1.556, 6.93], [-5.805, -8.182, 7.597], [-10.65, -8.182, 7.597], [-8.067, -6.995, 7.692], [-3.222, -6.995, 7.692], [-6.002, -0.012, 8.04], [-1.157, -0.012, 8.04], [-8.584, -11.942, 8.437], [-13.429, -11.942, 8.437], [-5.961, -5.197, 8.71], [-10.806, -5.197, 8.71], [-9.041, -3.606, 9.437], [-4.196, -3.606, 9.437], [-6.501, -10.238, 9.442], [-11.346, -10.238, 9.442], [-8.364, -7.384, 9.5], [-3.519, -7.384, 9.5], [-5.938, -0.452, 9.506], [-1.093, -0.452, 9.506], [-6.674, -1.775, 9.761], [-1.829, -1.775, 9.761], [-9.314, -8.895, 9.894], [-4.469, -8.895, 9.894], [-7.497, -11.7, 9.899], [-12.342, -11.7, 9.899], [-5.082, -4.771, 9.899], [-9.927, -4.771, 9.899], [-9.314, -0.648, 9.904], [-4.469, -0.648, 9.904], [-6.698, -7.789, 10.163], [-11.541, -7.786, 10.158], [-5.924, -9.09, 10.308], [-10.772, -9.089, 10.304], [-8.36, -2.149, 10.283], [-3.514, -2.154, 10.341], [-6.525, -13.169, 10.352], [-11.374, -13.17, 10.351], [-8.998, -5.908, 10.305], [-4.157, -5.911, 10.306], [-5.972, -4.42, 11.101], [-10.828, -4.428, 11.099], [-8.423, -11.445, 11.489], [-13.287, -11.446, 11.472], [-5.964, -9.514, 11.817], [-10.814, -9.518, 11.81], [-8.255, -2.711, 12.012], [-3.476, -2.639, 12.115], [-6.565, -1.113, 13.011], [-1.729, -1.126, 13.089], [-8.649, -7.696, 12.047], [-3.78, -7.672, 12.071], [-5.941, -4.896, 12.858], [-10.828, -4.909, 12.86], [-8.319, -11.888, 12.973], [-13.165, -11.892, 12.947], [-9.182, -13.095, 13.309], [-14.04, -13.085, 13.283], [-6.86, -6.448, 13.322], [-11.71, -6.462, 13.415], [-4.565, -9.117, 12.936], [-9.381, -9.172, 12.894], [-7.492, -2.3, 13.274], [-2.678, -2.292, 13.395], [-6.883, -12.132, 13.411], [-11.726, -12.139, 13.368], [-9.112, -5.438, 13.273], [-4.254, -5.44, 13.344], [-8.353, -6.757, 13.239], [-3.515, -6.785, 13.316], [-5.936, -13.592, 14.159], [-10.802, -13.595, 14.135], [-8.832, -10.625, 13.775], [-3.958, -10.608, 13.755], [-6.643, -3.51, 13.775], [-1.828, -3.541, 13.808], [-8.562, -1.994, 14.322], [-3.681, -2.006, 14.505], [-8.848, -7.758, 14.35], [-4.066, -7.789, 14.384], [-15.619, -11.451, 16.816], [-20.548, -8.752, 16.895], [-20.584, -19.822, 16.862], [-15.652, -17.009, 16.873], [-20.496, -14.249, 16.497], [-15.756, -14.167, 16.537], [-20.669, -11.507, 16.82], [-15.896, -8.733, 16.898], [-25.534, -19.819, 16.868], [-20.76, -17.022, 16.818], [-22.98, -13.038, 16.811], [-18.184, -10.258, 16.847], [-13.406, -7.566, 16.805], [-23.05, -18.587, 16.876], [-18.217, -15.872, 16.623], [-18.142, -12.936, 16.68], [-13.293, -10.234, 16.446], [-18.223, -7.417, 16.524], [-18.206, -18.563, 16.639], [-23.048, -15.714, 16.375], [-19.018, -11.596, 19.166], [-14.157, -8.812, 19.166], [-23.871, -19.906, 19.184], [-18.961, -17.077, 19.074], [-14.21, -14.386, 19.116], [-18.965, -14.334, 19.013], [-14.119, -11.584, 19.167], [-18.954, -8.799, 19.171], [-18.948, -19.859, 19.135], [-23.775, -17.114, 19.175], [-16.584, -12.941, 19.104], [-21.433, -10.168, 19.173], [-16.577, -7.346, 19.192], [-16.566, -18.43, 19.178], [-21.415, -15.623, 19.11], [-21.412, -12.952, 19.061], [-16.571, -10.185, 19.11], [-11.753, -7.394, 19.084], [-21.387, -18.446, 19.104], [-16.586, -15.678, 19.012], [-17.377, -14.336, 21.486], [-22.222, -11.564, 21.486], [-17.377, -8.793, 21.486], [-17.377, -19.878, 21.486], [-22.222, -17.107, 21.486], [-17.377, -11.564, 21.486], [-12.532, -8.793, 21.486], [-22.222, -19.878, 21.486], [-17.377, -17.107, 21.486], [-22.222, -14.336, 21.486], [-19.799, -12.95, 21.486], [-14.954, -10.179, 21.486], [-19.799, -7.407, 21.486], [-19.799, -18.493, 21.486], [-14.954, -15.722, 21.486], [-14.954, -12.95, 21.486], [-19.799, -10.179, 21.486], [-14.954, -7.407, 21.486], [-24.644, -18.493, 21.486], [-19.799, -15.721, 21.486], [-15.762, -11.564, 23.801], [-20.607, -8.793, 23.801], [-20.607, -19.878, 23.801], [-15.762, -17.107, 23.801], [-20.607, -14.336, 23.801], [-15.762, -14.336, 23.801], [-20.607, -11.564, 23.801], [-15.762, -8.793, 23.801], [-25.452, -19.878, 23.801], [-20.607, -17.107, 23.801], [-23.029, -12.95, 23.801], [-18.184, -10.179, 23.801], [-13.339, -7.407, 23.801], [-23.029, -18.493, 23.801], [-18.184, -15.722, 23.801], [-18.184, -12.95, 23.801], [-13.339, -10.179, 23.801], [-18.184, -7.407, 23.801], [-18.184, -18.493, 23.801], [-23.029, -15.721, 23.801]]}, "structure_relaxed_by_DFT": {"cell_angstrom": [[-9.69, 0.0, 0.0], [-4.845, -13.857, 0.0], [0.0, 0.0, 29.301]], "elements": ["O", "O", "O", "O", "O", "O", "O", "O", "Ga", "Ga", "P", "P", "O", "O", "O", "O", "Ga", "Ga", "P", "P", "O", "O", "O", "O", "P", "P", "Ga", "Ga", "O", "O", "O", "O", "O", "O", "O", "O", "O", "O", "O", "O", "O", "O", "O", "O", "Ga", "Ga", "P", "P", "O", "O", "O", "O", "Ga", "Ga", "P", "P", "O", "O", "O", "O", "P", "P", "Ga", "Ga", "O", "O", "O", "O", "O", "O", "O", "O", "O", "O", "O", "O", "O", "O", "O", "O", "Ga", "Ga", "P", "P", "O", "O", "O", "O", "Ga", "Ga", "P", "P", "O", "O", "O", "O", "P", "P", "Ga", "Ga", "O", "O", "O", "O", "O", "O", "O", "O", "Pt", "Pt", "Pt", "Pt", "Pt", "Pt", "Pt", "Pt", "Pt", "Pt", "Pt", "Pt", "Pt", "Pt", "Pt", "Sn", "Sn", "Sn", "Sn", "Sn", "Pt", "Pt", "Pt", "Pt", "Pt", "Pt", "Pt", "Pt", "Pt", "Pt", "Pt", "Pt", "Pt", "Pt", "Pt", "Sn", "Sn", "Sn", "Sn", "Sn", "Pt", "Pt", "Pt", "Pt", "Pt", "Pt", "Pt", "Pt", "Pt", "Pt", "Pt", "Pt", "Pt", "Pt", "Pt", "Sn", "Sn", "Sn", "Sn", "Sn", "Pt", "Pt", "Pt", "Pt", "Pt", "Pt", "Pt", "Pt", "Pt", "Pt", "Pt", "Pt", "Pt", "Pt", "Pt", "Sn", "Sn", "Sn", "Sn", "Sn"], "positions_angstrom": [[-6.267, -1.222, 5.5], [-1.422, -1.222, 5.5], [-7.199, -8.478, 5.709], [-12.044, -8.478, 5.709], [-6.339, -6.122, 6.13], [-11.184, -6.122, 6.13], [-8.979, -12.791, 6.092], [-13.824, -12.791, 6.092], [-6.093, -9.765, 6.609], [-10.938, -9.765, 6.609], [-7.11, -2.23, 6.325], [-2.265, -2.23, 6.325], [-7.501, -3.582, 5.687], [-2.656, -3.582, 5.687], [-6.986, -11.351, 6.592], [-11.831, -11.351, 6.592], [-4.95, -0.488, 6.599], [-9.795, -0.488, 6.599], [-6.881, -7.408, 6.788], [-11.726, -7.408, 6.788], [-6.114, -2.76, 7.419], [-1.269, -2.76, 7.419], [-9.23, -10.346, 6.568], [-4.385, -10.346, 6.568], [-8.465, -11.621, 6.932], [-13.31, -11.621, 6.932], [-6.434, -4.553, 7.031], [-11.279, -4.553, 7.031], [-8.344, -1.556, 6.93], [-3.499, -1.556, 6.93], [-5.805, -8.182, 7.597], [-10.65, -8.182, 7.597], [-8.067, -6.995, 7.692], [-3.222, -6.995, 7.692], [-6.002, -0.012, 8.04], [-1.157, -0.012, 8.04], [-8.584, -11.942, 8.437], [-13.429, -11.942, 8.437], [-5.961, -5.197, 8.71], [-10.806, -5.197, 8.71], [-9.041, -3.606, 9.437], [-4.196, -3.606, 9.437], [-6.501, -10.238, 9.442], [-11.346, -10.238, 9.442], [-8.364, -7.384, 9.5], [-3.519, -7.384, 9.5], [-5.938, -0.452, 9.506], [-1.093, -0.452, 9.506], [-6.674, -1.775, 9.761], [-1.829, -1.775, 9.761], [-9.314, -8.895, 9.894], [-4.469, -8.895, 9.894], [-7.497, -11.7, 9.899], [-12.342, -11.7, 9.899], [-5.082, -4.771, 9.899], [-9.927, -4.771, 9.899], [-9.314, -0.648, 9.904], [-4.469, -0.648, 9.904], [-6.691, -7.781, 10.136], [-11.539, -7.783, 10.144], [-5.926, -9.085, 10.31], [-10.772, -9.087, 10.312], [-8.363, -2.149, 10.287], [-3.516, -2.156, 10.347], [-6.519, -13.164, 10.342], [-11.374, -13.167, 10.342], [-8.986, -5.902, 10.287], [-4.141, -5.903, 10.287], [-5.974, -4.437, 11.097], [-10.829, -4.434, 11.094], [-8.479, -11.503, 11.447], [-13.334, -11.436, 11.431], [-5.987, -9.494, 11.816], [-10.817, -9.496, 11.815], [-8.246, -2.724, 11.996], [-3.493, -2.67, 12.1], [-6.605, -1.054, 12.967], [-1.724, -1.136, 12.986], [-8.628, -7.679, 12.014], [-3.793, -7.66, 12.049], [-5.921, -4.865, 12.876], [-10.802, -4.89, 12.869], [-8.338, -11.891, 12.945], [-13.194, -11.863, 12.913], [-9.204, -13.075, 13.359], [-14.04, -13.071, 13.269], [-6.832, -6.436, 13.287], [-11.686, -6.459, 13.36], [-4.606, -9.08, 12.953], [-9.397, -9.12, 12.919], [-7.49, -2.269, 13.253], [-2.674, -2.282, 13.36], [-6.893, -12.152, 13.339], [-11.741, -12.083, 13.298], [-9.079, -5.413, 13.238], [-4.225, -5.417, 13.324], [-8.327, -6.738, 13.201], [-3.495, -6.765, 13.278], [-5.953, -13.62, 14.107], [-10.878, -13.539, 14.13], [-8.809, -10.602, 13.718], [-3.982, -10.586, 13.727], [-6.594, -3.444, 13.752], [-1.822, -3.523, 13.802], [-8.572, -1.986, 14.287], [-3.66, -1.955, 14.464], [-8.83, -7.73, 14.313], [-4.036, -7.764, 14.357], [-15.734, -11.467, 16.72], [-20.64, -8.783, 16.761], [-20.66, -19.85, 16.769], [-15.698, -17.04, 16.77], [-20.576, -14.297, 16.46], [-15.747, -14.187, 16.486], [-20.646, -11.55, 16.698], [-15.892, -8.756, 16.772], [-25.552, -19.852, 16.759], [-20.744, -17.078, 16.748], [-23.011, -12.985, 16.713], [-18.218, -10.22, 16.738], [-13.455, -7.498, 16.715], [-23.076, -18.567, 16.748], [-18.251, -15.808, 16.582], [-18.165, -12.934, 16.623], [-13.349, -10.239, 16.462], [-18.265, -7.433, 16.519], [-18.256, -18.54, 16.611], [-23.056, -15.721, 16.345], [-19.009, -11.581, 19.097], [-14.134, -8.805, 19.068], [-23.845, -19.897, 19.093], [-18.964, -17.077, 19.0], [-14.189, -14.376, 19.034], [-18.97, -14.338, 18.954], [-14.141, -11.596, 19.086], [-18.971, -8.8, 19.082], [-18.947, -19.881, 19.055], [-23.782, -17.112, 19.089], [-16.572, -12.967, 19.057], [-21.416, -10.194, 19.084], [-16.554, -7.386, 19.117], [-16.549, -18.449, 19.086], [-21.408, -15.634, 19.022], [-21.42, -12.953, 18.959], [-16.572, -10.188, 19.006], [-11.726, -7.413, 18.992], [-21.404, -18.47, 19.02], [-16.568, -15.698, 18.936], [-17.354, -14.331, 21.41], [-22.199, -11.559, 21.41], [-17.354, -8.788, 21.41], [-17.354, -19.873, 21.41], [-22.199, -17.102, 21.41], [-17.354, -11.559, 21.41], [-12.509, -8.788, 21.41], [-22.199, -19.873, 21.41], [-17.354, -17.102, 21.41], [-22.199, -14.331, 21.41], [-19.777, -12.945, 21.41], [-14.932, -10.174, 21.41], [-19.777, -7.402, 21.41], [-19.777, -18.488, 21.41], [-14.932, -15.716, 21.41], [-14.932, -12.945, 21.41], [-19.777, -10.174, 21.41], [-14.932, -7.402, 21.41], [-24.622, -18.488, 21.41], [-19.777, -15.716, 21.41], [-15.739, -11.559, 23.724], [-20.584, -8.788, 23.724], [-20.584, -19.873, 23.724], [-15.739, -17.102, 23.724], [-20.584, -14.331, 23.724], [-15.739, -14.331, 23.725], [-20.584, -11.559, 23.725], [-15.739, -8.788, 23.725], [-25.429, -19.873, 23.725], [-20.584, -17.102, 23.725], [-23.006, -12.945, 23.725], [-18.162, -10.174, 23.725], [-13.317, -7.402, 23.725], [-23.006, -18.488, 23.725], [-18.162, -15.716, 23.725], [-18.162, -12.945, 23.725], [-13.317, -10.174, 23.725], [-18.162, -7.402, 23.725], [-18.162, -18.488, 23.725], [-23.006, -15.716, 23.725]]}, "notes_on_the_results": {"warnings": ["Relaxed from where they part, the two sides would give 0.88 J/m². The work to part is less, since a side lies lower when it's relaxed as it was first made."]}, "run_times": ["search of a film's placings with PET-MAD (188 atoms): 220 s on 16 vCPUs (AMD EPYC).", "r²SCAN+rVV10 relaxation of a slab, 6 runs (80 to 188 atoms): 107 to 1,765 s each on 16 vCPUs (AMD EPYC).", "r²SCAN+rVV10 levels of a slab (188 atoms): 234 s on 16 vCPUs (Intel Xeon)."]}